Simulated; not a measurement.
{"title": "CH₃* → CH₂* + H*, at neighbouring atoms of two dimers in one row (Si–CH₃ and Si–H) on Si(001)-2×1", "sort": "decomposition of an adsorbed fragment", "process": "epitaxy on Si from the vapour, or its doping, pretreatment or contamination", "equation": "CH₃* → CH₂* + H*", "surface": "Si(001)-2×1: rows of dimers, eight to a cell. It is clean but for the reacting site. The site is neighbouring atoms of two dimers in one row (Si and Si), of which the first bears CH₃ and the second H. In the equation, * marks a group on the surface.", "series": [{"series": "decomposition of an adsorbed fragment, as the reaction changes (crystal: Si; face: (001)-2×1; cover of the other sites: none; site: neighbouring atoms of two dimers in one row; other atom's group: H)", "what_changes": "the reaction", "here": "CH₃* → CH₂* + H*, at neighbouring atoms of two dimers in one row (Si–CH₃ and Si–H)"}, {"series": "decomposition of an adsorbed fragment, as the site changes (reaction: CH₃* → CH₂* + H*; crystal: Si; face: (001)-2×1; cover of the other sites: none; other atom's group: H)", "what_changes": "the site", "here": "at neighbouring atoms of two dimers in one row (Si–CH₃ and Si–H)"}, {"series": "decomposition of an adsorbed fragment, as the crystal changes (reaction: CH₃* → CH₂* + H*; face: (001)-2×1; cover of the other sites: none; site: neighbouring atoms of two dimers in one row; other atom's group: H)", "what_changes": "the crystal", "here": "Si, at neighbouring atoms of two dimers in one row (Si–CH₃ and Si–H)"}], "method": {"slab": "The slab has 7 atomic layers, and was built at the bulk's r²SCAN+rVV10 lattice constants. Its lowest two layers are held, as is the underside's ending of H. The top's reconstruction and cover were chosen, and weren't tested against others. For this record DFT relaxed all but the 64 held atoms of the slab's 149 (Si₁₁₂CH₃₆), in a periodic cell of 15.37 by 15.37 Å at 90° (2.36 nm²) that is 25 Å high. Any DFT that went into making the slab beforehand, as for its lattice constants, was done in our DFT code, another plane-wave PAW code.", "dft": "Plane-wave PAW DFT in VASP 6.6.1, with a cutoff of 500 eV, the single k-point (0.25, 0.25), Gaussian smearing of 0.02 eV and a dipole correction. The PAW datasets are VASP's C_GW_new, H_GW and Si, whose projectors are applied in real space on slabs. Structures were converged on r²SCAN+rVV10's own forces, to 0.03 eV/Å unless a doubt says otherwise, by our optimiser, in which a learned potential only chooses the next point. Each energy is then a single point from a fresh start, with its total moment held at a whole number. Where a closed shell on a slab had orbitals that polarise easily, or a narrow gap, a start with opposed moments was tried too, and a triplet if that won, if the gap was narrow or, in r²SCAN+rVV10, if one atom had filled and empty levels close together. A molecule with a small gap was tried at other total moments. Other methods began from r²SCAN+rVV10's moments, and on a slab kept an open shell's total. The lowest state is given, and that search can miss a lower one. The values in HSE06-D3(BJ), rev-vdW-DF2 and RPBE are such single points on r²SCAN+rVV10's structures, and not those methods' own minima or saddles. RPBE has no dispersion term, so can put a state that dispersion binds, as it does a large adsorbed molecule, far too high. Short launches in RPBE start each run, seed its spins, and print the charges of r²SCAN+rVV10's orbitals, which they then hold still. Their energies and forces, of which VASP can warn, aren't used.", "search": "Paths were searched with the potential PET-MAD (PET-MAD-S 1.6, learned from r²SCAN without spin), with D3(BJ) added. From 10 choices of reacting atoms it relaxed 97 poses with the bonds half made, tried to climb from 16 of them to saddles, and drove the bonds from 10 other starts, and found 13 paths, repeats included. The choices were of these sorts: the group's H moves to a surface Si atom that is bonded to its site, and its C atom bonds to a surface Si atom that is bonded to its site; the group's H moves to a surface Si atom that is bonded to its site, and its C atom bonds to a surface Si atom that is two bonds from its site; the group's H moves to a surface Si atom that is bonded to its site, and its C atom bonds to a surface Si atom that is three or more bonds from its site; the group's H moves to a surface Si atom that is two bonds from its site, and its C atom bonds to a surface Si atom that is bonded to its site; the group's H moves to a surface Si atom that is two bonds from its site, and its C atom bonds to a surface Si atom that is three or more bonds from its site; the group's H moves to a surface Si atom that is three or more bonds from its site, and its C atom bonds to a surface Si atom that is bonded to its site; the group's H moves to a surface Si atom that is three or more bonds from its site, and its C atom bonds to a surface Si atom that is two bonds from its site; the group's H moves to a surface Si atom that is three or more bonds from its site, and its C atom bonds to a surface Si atom that is three or more bonds from its site. 3 of the lowest paths were then tried in DFT. The record gives one that runs downhill from the gas if there is one, and otherwise the lowest, preferring those without side reactions. Each saddle has a negative curvature in DFT, and was followed down on both sides. A lower path, or another reaction altogether, may exist.", "zero_point_terms": "They are harmonic, from the vibrations of 10 atoms at and around the reacting bonds, with all the others held. Each is for r²SCAN+rVV10's own states, and needn't suit a method whose value is between others. DFT's are from central differences of 0.03 Å, which soften the turning of an X–H, so that a free H₂'s or HF's reads up to about 200i cm⁻¹. "}, "known_errors": ["This sort of step missed our check against measurements. Against a barrier that we estimated from the measured lifetime of SiH₃ on Si(001) and an assumed prefactor, with zero-point terms added and the lowest of our mechanisms, r²SCAN+rVV10 was 0.34 eV too low (36% of its size). On the same structures the error was 0.34 eV (37%) in HSE06-D3(BJ), 0.53 eV (56%) in rev-vdW-DF2, 0.40 eV (43%) in RPBE. These checks, and any counts of repeated searches, are from calculations in our DFT code, another code. On our DFT code's structures for 81 cases, VASP's barriers and energies differed from that code's by a mean 0.016 eV in r²SCAN+rVV10 (1.4% of their mean size), by 0.009 eV or less in HSE06-D3(BJ) and RPBE (under 1%), and by 0.031 eV in rev-vdW-DF2 (3%). In the 38 quickest of 64 cases that were repeated whole, r²SCAN+rVV10's values differed by a median 0.013 eV (1%). But three of those searches ended with another path or site, and had values up to fourfold, or 1.5 eV, apart.", "In 94 random steps of this kind, a second search with two to four times the tries found a path more than 0.1 eV lower, or one with no barrier, in 6, where barriers averaged 1.0 eV. Six slower ones hadn't ended, and neither search can find a mechanism that wasn't among its routes.", "In our DFT code, a finer k-mesh moved barriers and reaction energies by under 0.01 eV on average (under 1%), and by 0.17 eV at most.", "Energies are electronic ones, extrapolated to no smearing, with no zero-point, thermal or entropy terms and no spin–orbit coupling. They hold for this slab and coverage, and the slab's size wasn't varied for this case."], "doubts": ["Some of these results are doubtful; see the notes after them."], "reacting_bonds": {"site_and_mechanism": "the group's H moves to a surface Si atom that is bonded to its site, and its C atom bonds to a surface Si atom that is bonded to its site", "bonds_to_form": ["H148–Si12", "C146–Si12"], "bonds_to_break": ["C146–H148"], "bonds_free_to_break_or_stay": ["Si11–Si12"]}, "outcome": "One saddle was found on the path.", "values": [{"quantity": "barrier", "definition": "The energy of the saddle less that of the surface before the step.", "eV": {"r²SCAN+rVV10": 1.94, "HSE06-D3(BJ)": 2.04, "rev-vdW-DF2": 1.67, "RPBE": 1.82}, "agreement": "The slab's 3 methods with dispersion span 0.37 eV, or 19% of r²SCAN+rVV10's value.", "zero_point_term_to_add_eV": {"r²SCAN+rVV10": -0.13}}, {"quantity": "reverse barrier", "definition": "The energy of the saddle less that of the path's end.", "eV": {"r²SCAN+rVV10": 1.74, "HSE06-D3(BJ)": 1.8, "rev-vdW-DF2": 1.41, "RPBE": 1.41}, "agreement": "The slab's 3 methods with dispersion span 0.39 eV, or 22% of r²SCAN+rVV10's value.", "zero_point_term_to_add_eV": {"r²SCAN+rVV10": -0.06}}, {"quantity": "reaction energy", "definition": "The energy of the path's end less that of the surface before the step. It's negative where the step releases energy. The product is the minimum in which this path ends, relaxed again from a start with unpaired spins, and may not be the lowest.", "eV": {"r²SCAN+rVV10": 0.2}, "zero_point_term_to_add_eV": {"r²SCAN+rVV10": -0.07}}, {"quantity": "reaction energy to the lowest product found"}], "rate_constants": {"about": "log₁₀ of rates in s⁻¹ over one saddle at one site, by harmonic transition-state theory. Each takes its method's energies, and r²SCAN+rVV10's quantum vibrations of the atoms that the zero-point terms cover, with those under 50 cm⁻¹ raised to that. The spread is that of the methods with dispersion. It isn't the whole error, since tunnelling, other paths, anharmonic motion and the other atoms' entropy are left out. None is given where a barrier is too low for the theory, or from a molecule that the method binds by under 3kT. They haven't been checked against measurements, and aren't rates of growth or etching.", "tables": [{"of": "From the surface before the step over the saddle.", "rates": [{"celsius": 400, "log10_per_second": {"r²SCAN+rVV10": -1.0, "HSE06-D3(BJ)": -1.8, "rev-vdW-DF2": 1.0, "RPBE": -0.1}, "spread_in_decades": 2.8}, {"celsius": 600, "log10_per_second": {"r²SCAN+rVV10": 2.2, "HSE06-D3(BJ)": 1.6, "rev-vdW-DF2": 3.7, "RPBE": 2.9}, "spread_in_decades": 2.1}, {"celsius": 800, "log10_per_second": {"r²SCAN+rVV10": 4.1, "HSE06-D3(BJ)": 3.7, "rev-vdW-DF2": 5.4, "RPBE": 4.7}, "spread_in_decades": 1.7}, {"celsius": 1000, "log10_per_second": {"r²SCAN+rVV10": 5.5, "HSE06-D3(BJ)": 5.1, "rev-vdW-DF2": 6.6, "RPBE": 6.0}, "spread_in_decades": 1.5}]}, {"of": "Backwards from the path's end over the saddle.", "rates": [{"celsius": 400, "log10_per_second": {"r²SCAN+rVV10": 0.6, "HSE06-D3(BJ)": 0.1, "rev-vdW-DF2": 3.0, "RPBE": 3.0}, "spread_in_decades": 2.9}, {"celsius": 600, "log10_per_second": {"r²SCAN+rVV10": 3.5, "HSE06-D3(BJ)": 3.2, "rev-vdW-DF2": 5.4, "RPBE": 5.4}, "spread_in_decades": 2.2}, {"celsius": 800, "log10_per_second": {"r²SCAN+rVV10": 5.4, "HSE06-D3(BJ)": 5.1, "rev-vdW-DF2": 6.9, "RPBE": 6.9}, "spread_in_decades": 1.8}, {"celsius": 1000, "log10_per_second": {"r²SCAN+rVV10": 6.7, "HSE06-D3(BJ)": 6.4, "rev-vdW-DF2": 7.9, "RPBE": 8.0}, "spread_in_decades": 1.5}]}]}, "notes": ["HSE06-D3(BJ)'s exact exchange is on VASP's coarser grid (PRECFOCK = Fast). "], "states": {"about": "All of these are r²SCAN+rVV10's, unless a key names another method. An atom's number is its place in the cell, and a bonded neighbour is any atom within about 1.3 times the sum of the covalent radii, which at a saddle can be a mere contact. Energies count from the surface before the step, with any arriving gas far away. An imaginary wavenumber is from DFT's curvature along a direction that the optimiser's model gave, so its size is roughly a lower limit. Stiff vibrations are the harmonic ones above 1300 cm⁻¹, of the atoms around the reacting bonds alone. An atom's moment is that within its Voronoi cell. A slab's gap and edges are those of the whole thin slab at its k-points, surface states and underside included, so they aren't the material's own. Those points omit Γ, so they can overstate even the slab's gap, and serve only to compare states. The dipole is the whole cell's, and is positive where its positive end is on top. Bader's charges are left out where their basins were doubtful, and on a slab with covalent bonds between like atoms, where their signs can mislead. Hirshfeld's are on another scale, and are usually several times smaller. ", "in_order": [{"state": "the surface before the step", "is": "a minimum", "energy_eV": 0.0, "lengths_Å": {"H148–Si12": 3.72, "C146–Si12": 3.58, "C146–H148": 1.09, "Si11–Si12": 2.4}, "stiff_vibrations_per_cm": [1434, 1437, 3018, 3100, 3110], "bonded_neighbours_Å": {"Si11": "C146 1.88, Si27 2.36, Si23 2.36, Si12 2.40", "Si12": "Si24 2.33, Si28 2.34, Si11 2.40", "C146": "H148 1.09, H147 1.09, H149 1.09, Si11 1.88", "H148": "C146 1.09"}, "hirshfeld_charges_e": {"Si11": 0.12, "Si12": 0.01, "C146": -0.2, "H148": 0.04}, "moments_muB": {"cell": 0.0, "Si16": 0.63, "Si12": -0.62}, "gap_eV": {"r²SCAN+rVV10": 0.55, "HSE06-D3(BJ)": 0.91}, "band_edges_from_the_vacuum_eV": {"r²SCAN+rVV10": {"highest_filled": -5.12, "lowest_empty": -4.57}, "HSE06-D3(BJ)": {"highest_filled": -5.27, "lowest_empty": -4.36}}, "dipole_e_Å": -0.1}, {"state": "the path's start", "is": "a minimum", "energy_eV": 0.0, "lengths_Å": {"H148–Si12": 3.73, "C146–Si12": 3.6, "C146–H148": 1.09, "Si11–Si12": 2.41}}, {"state": "the saddle", "is": "a saddle", "energy_eV": 1.94, "lengths_Å": {"H148–Si12": 1.57, "C146–Si12": 2.24, "C146–H148": 1.57, "Si11–Si12": 2.42}, "angles_deg": {"C146–H148–Si12": 91, "Si11–Si12–H148": 91, "H148–C146–Si12": 45, "Si11–Si12–C146": 47}, "imaginary_wavenumber_per_cm": 901, "stiff_vibrations_per_cm": [1347, 1883, 3064, 3159], "bonded_neighbours_Å": {"Si11": "C146 1.85, Si27 2.34, Si23 2.35, Si12 2.42", "Si12": "H148 1.57, C146 2.24, Si24 2.34, Si28 2.37, Si11 2.42", "C146": "H147 1.09, H149 1.09, Si11 1.85, Si12 2.24", "H148": "Si12 1.57"}, "hirshfeld_charges_e": {"Si11": 0.11, "Si12": 0.1, "C146": -0.11, "H148": 0.0}, "gap_eV": {"r²SCAN+rVV10": 0.44, "HSE06-D3(BJ)": 0.77}, "dipole_e_Å": -0.02}, {"state": "the path's end", "is": "a minimum", "energy_eV": 0.2, "lengths_Å": {"H148–Si12": 1.5, "C146–Si12": 1.89, "C146–H148": 2.78, "Si11–Si12": 3.25}, "stiff_vibrations_per_cm": [1359, 2136, 3001, 3051], "bonded_neighbours_Å": {"Si11": "C146 1.90, Si27 2.33, Si23 2.33", "Si12": "H148 1.50, C146 1.89, Si24 2.35, Si28 2.35", "C146": "H149 1.10, H147 1.10, Si12 1.89, Si11 1.90", "H148": "Si12 1.50"}, "hirshfeld_charges_e": {"Si11": 0.11, "Si12": 0.17, "H148": -0.08}, "moments_muB": {"cell": 0.0, "Si11": 0.66, "Si16": -0.65}, "gap_eV": {"r²SCAN+rVV10": 0.42, "HSE06-D3(BJ)": 0.79}, "dipole_e_Å": -0.1}]}, "structures": {"about": "Positions in Å of the reacting groups and the atoms that hold them, with the vacuum along +z. The slab is periodic in its plane, so two bonded atoms may be printed a cell apart. The minima and saddles are r²SCAN+rVV10's.", "the path's start": "Si11 8.34 7.67 15.02; Si12 10.74 7.69 14.93; Si23 7.81 5.72 13.79; Si24 11.44 5.80 13.75; Si27 7.79 9.59 13.78; Si28 11.45 9.60 13.78; C146 7.65 7.67 16.77; H147 7.93 6.75 17.29; H148 8.02 8.52 17.34; H149 6.56 7.72 16.73", "the saddle": "Si11 8.40 7.68 14.77; Si12 10.82 7.73 14.68; Si23 7.84 5.63 13.78; Si24 11.42 5.69 13.70; Si27 7.83 9.71 13.76; Si28 11.39 9.84 13.76; C146 9.35 7.68 16.37; H147 9.39 6.76 16.96; H148 10.92 7.69 16.25; H149 9.40 8.59 16.96", "the path's end": "Si11 7.99 7.68 15.05; Si12 11.24 7.69 15.12; Si23 7.77 5.71 13.80; Si24 11.45 5.80 13.74; Si27 7.76 9.61 13.77; Si28 11.46 9.60 13.76; C146 9.59 7.69 16.06; H147 9.59 6.81 16.72; H148 12.37 7.67 16.10; H149 9.59 8.58 16.71"}, "notes_on_the_results": {"doubts": ["A further relaxation, which began with an unpaired electron on each lone dangling bond, lowered the path's end by 0.14 eV in r²SCAN+rVV10, and the values use that form. The way to it wasn't calculated, and any other state with two such bonds may be too high by about as much."]}, "run_times": ["relaxations with the learned potential PET-MAD and D3(BJ) (149 atoms): 58 s on 8 vCPUs (Intel Xeon).", "r²SCAN+rVV10 relaxation in VASP, with the learned potential PET-MAD choosing the steps, 16 runs (149 to 151 atoms): 636 to 5,434 s each on 32 vCPUs (AMD EPYC, Intel Xeon).", "r²SCAN+rVV10 single point in VASP, after a rough start in RPBE, 18 runs (149 atoms): 1,984 to 5,626 s each on 32 vCPUs (AMD EPYC, Intel Xeon).", "search for the step's paths with the learned potential PET-MAD and D3(BJ) (149 atoms): 1,470 s on 16 vCPUs (AMD EPYC).", "r²SCAN+rVV10 search for saddles and their ends in VASP, with the learned potential PET-MAD choosing the steps (149 atoms): 17,395 s on 32 vCPUs (AMD EPYC).", "rev-vdW-DF2 single point in VASP, after a rough start in RPBE, 4 runs (149 atoms): 652 to 3,263 s each on 16 vCPUs (AMD EPYC).", "RPBE single point in VASP, after a rough start in RPBE, 4 runs (149 atoms): 488 to 1,721 s each on 16 vCPUs (AMD EPYC).", "HSE06-D3(BJ) single point in VASP, after a rough start in RPBE, 4 runs (149 atoms): 1,614 to 3,606 s each on 32 vCPUs (AMD EPYC).", "r²SCAN+rVV10 force constants by finite differences in VASP, 3 runs (149 atoms): 7,240 to 12,385 s each on 32 vCPUs (AMD EPYC, Intel Xeon).", "search for the lowest product with the learned potential PET-MAD and D3(BJ) (149 atoms): 326 s on 16 vCPUs (Intel Xeon)."]}